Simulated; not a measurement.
{"formula": "Sr2Ca5Sn3N2", "space_group": "Cmmm", "property": "relaxed structure and formation energy", "method": {"name": "r²SCAN", "program": "dft", "known_error": "On alloys and other crystals with few anions or none in our tests, it missed measured formation enthalpies by 0.05 eV per atom and volumes by 1.5% on average. Its competing phases and elements may have used any of our builds. Put on one zero, their energies agreed within 0.13 meV per atom in nine of ten, but about one magnetic run in fifty ended in another state."}, "notes": ["A learned potential took the relaxation's first steps, and DFT finished it. No distortion of lower symmetry was looked for, except any that an order of spins or orbitals brings, so the crystal may be unstable against one.", "The values with spin–orbit coupling rest on a further run, with no atom moved. All the others leave it out.", "The hull is built from a list of measured and predicted phases of these elements, in the same method. Most of those were relaxed by a learned potential and then loosely by DFT, which in a few left the potential's cell as it was.", "The states at the Fermi level are averaged over about 0.1 eV.", "A label such as Ca1 counts that element's sites, in the structure's order.", "The formation energy is relative to fcc Sr (ferromagnetic in r²SCAN, unlike the real metal; the moments lower that metal by about 8 meV per Sr atom), fcc Ca, grey Sn and N₂ molecules.", "Our list of phases has no other structure of this formula, so none was compared."], "values": {"formation_energy_eV_per_atom": -0.886, "energy_above_hull_meV_per_atom": 26, "cohesive_energy_eV_per_atom": 3.67, "band_gap_eV": 0.0, "states_at_fermi_level_per_eV_per_atom": 0.15, "unenhanced_sommerfeld_coefficient_mJ_per_K2_per_mol_of_atoms": 0.34, "density_g_per_cm3": 4.1, "volume_Å3_per_atom": 25.67, "magnetic_order": "none", "formation_energy_with_spin_orbit_eV_per_atom": -0.887, "band_gap_with_spin_orbit_eV": 0.0, "states_at_fermi_level_with_spin_orbit_per_eV_per_atom": 0.15, "dimensions_of_bonding": 3, "is_polar": false, "nearest_neighbours_Å": {"Ca–N": 2.28, "Sr–N": 2.57, "Sn–Sn": 3.19, "Ca–Sn": 3.32}, "neighbours": {"Sr": "2 N at 2.57 Å (174° apart), 4 Sn (2 at 3.45 and 2 at 3.67 Å) and 8 Ca (4 at 3.51 and 4 at 3.57 Å)", "Ca1 and Ca3": "2 N at 2.49 to 2.52 Å (170 to 180° apart), 4 Ca at 3.38 to 3.52 Å, 4 Sr at 3.51 to 3.57 Å and 4 Sn at 3.44 to 3.81 Å", "Ca2": "1 N at 2.28 Å, 6 Sn (2 at 3.32 and 4 at 3.58 Å), 2 Sr at 3.51 Å and 4 Ca (2 at 3.52 and 2 at 3.59 Å)", "Sn1": "8 Ca (4 at 3.44 and 4 at 3.57 Å) and 4 Sr at 3.45 Å [cuboctahedron]", "Sn2": "2 Sn at 3.19 Å, 8 Ca (2 at 3.32, 4 at 3.58 and 2 at 3.81 Å) and 2 Sr at 3.67 Å", "N": "4 Ca (1 at 2.28, 2 at 2.49 and 1 at 2.52 Å) and 2 Sr at 2.57 Å [NCa₄Sr₂ octahedron, uneven bonds, angles 85 to 95°]"}, "lowest_mixture_of_other_formulas": [{"formula": "Ca7Sn3N2", "space_group": "Cmmm", "share_of_atoms": 0.714, "formation_energy_eV_per_atom": -0.953, "structure_is_from": "Alexandria"}, {"formula": "Sr7Sn3N2", "space_group": "Pmna", "share_of_atoms": 0.286, "formation_energy_eV_per_atom": -0.811, "structure_is_from": "OQMD"}], "energy_above_that_mixture_meV_per_atom": 26}, "structure": {"cell": {"a": 5.13, "b": 24.237, "c": 4.954}, "sites": [["Sr", "4i", 0, 0.401, 0], ["Ca", "2a", 0, 0, 0], ["Ca", "4i", 0, 0.1981, 0], ["Ca", "4j", 0, 0.0947, 0.5], ["Sn", "2c", 0.5, 0, 0.5], ["Sn", "4j", 0, 0.2891, 0.5], ["N", "4i", 0, 0.1041, 0]], "relaxed_in": "r²SCAN", "before_relaxation": {"source": "a calculated one from the Open Quantum Materials Database", "space_group": "Cmmm", "cell": {"a": 5.145, "b": 24.228, "c": 4.966}, "sites": [["Sr", "4i", 0, 0.4008, 0], ["Ca", "2a", 0, 0, 0], ["Ca", "4i", 0, 0.1986, 0], ["Ca", "4j", 0, 0.0953, 0.5], ["Sn", "2c", 0.5, 0, 0.5], ["Sn", "4j", 0, 0.2899, 0.5], ["N", "4i", 0, 0.1042, 0]]}}, "notes_on_the_results": {"notes": ["No moments survive from a start with parallel spins.", "Its electrons could fill whole bands, but these overlap the next by at least 0.77 eV."]}, "run_times": {"relaxation_and_ground_state": ["The learned potential PET-MAD, first guess at the structure, which DFT may not use (12 atoms): 13 s on 4 vCPUs (AMD EPYC).", "r²SCAN single point, 3 runs (12 atoms): from 18 s (100 k-points, light settings) to 35 s (30 k-points, spin-polarised) on 4 vCPUs (Intel Xeon), summing to 83 s.", "r²SCAN single point (12 atoms, 280 k-points): 10 s on 16 vCPUs (AMD EPYC).", "r²SCAN relaxation (12 atoms, 128 k-points, 6 steps): 14 s on 16 vCPUs (Intel Xeon).", "r²SCAN single point with band energies (12 atoms, 144 k-points, bands at 150 k-points): 17 s on 16 vCPUs (AMD EPYC).", "r²SCAN single point with density of states (12 atoms, 60 k-points, 480-point k-mesh for the density of states): 14 s on 16 vCPUs (AMD EPYC).", "r²SCAN+SOC single point with density of states (12 atoms, 60 k-points, 480-point k-mesh for the density of states): 23 s on 16 vCPUs (AMD EPYC).", "Together these used 27 vCPU-minutes."]}}